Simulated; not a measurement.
{"formula": "Pd14PtSe", "space_group": "Amm2", "property": "Bader charges", "method": {"name": "r²SCAN, with Bader's analysis of the density", "program": "our DFT code", "known_error": "In our tests on over 100 crystals, our DFT code's and VASP's mean charges of an element differed by 0.01 e in the median, and by about 0.3 e at most, in perchlorates, where our DFT code's match a calculation with all the electrons."}, "notes": ["Sites are numbered by element in the order of the structure's list, and are given only where an element's atoms differ by 0.05 e or more.", "A Bader charge is not an oxidation state: in a salt it's usually smaller, and in an alloy it also counts how the atoms share the space.", "Our own script averages the atoms' charges, and gives any maximum of the density on a bond between two like atoms of a non-metal or metalloid to those atoms.", "Electrons between the atoms, as in an electride, count as an atom's unless the density has a maximum there.", "The values leave out spin–orbit coupling."], "caution": "The crystal's structure or ground state is in some doubt; see the notes after the results.", "structure": {"cell": {"a": 9.086, "b": 5.601, "c": 9.553}, "sites": [["Pd", "2a", 0, 0, 0], ["Pd", "2a", 0, 0, 0.4986], ["Pd", "4c", 0.2454, 0, 0.6711], ["Pd", "4c", 0.2485, 0, 0.1742], ["Pd", "4d", 0, 0.2496, 0.7502], ["Pd", "4e", 0.5, 0.2448, 0.6027], ["Pd", "8f", 0.252, 0.2487, 0.9225], ["Pt", "2b", 0.5, 0, 0.3451], ["Se", "2b", 0.5, 0, 0.8867]], "relaxed_in": "r²SCAN", "starting_structure": "a calculated one from the Alexandria database"}, "values": {"mean_charges_e": {"Pd": 0.01, "Pt": -0.22, "Se": 0.06}, "charges_of_unlike_sites_e": {"Pd1": -0.01, "Pd2": -0.01, "Pd3": 0.0, "Pd4": 0.0, "Pd5": 0.0, "Pd6": 0.04, "Pd7": 0.03}, "mean_basin_volumes_Å3": {"Pd": 15.0, "Pt": 17.1, "Se": 15.6}}, "ground_state": {"method": "r²SCAN", "program": "our DFT code", "energy_above_hull_meV_per_atom": 78, "magnetic_order": "ferromagnetic", "kind_of_order_is_decided_in_this_method": false}, "notes_on_the_results": {"notes": ["The remaining notes are on the crystal's structure and ground state.", "The magnetic order is undecided, since the lowest states are too close to rank with confidence. DFT often gives a metal weak moments that the real one lacks, so this one's may not be real."]}, "run_times": {"this_property": ["Our DFT code, r²SCAN single point with Bader charges (16 atoms, 1,008 k-points, spin-polarised): 6.7 min on 16 vCPUs (Intel Xeon)."]}}